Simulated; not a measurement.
{"formula": "Rb6GeBr8", "space_group": "R-3", "property": "spin–orbit splittings at the band edges", "method": {"name": "r²SCAN with spin–orbit coupling", "program": "dft", "known_error": "In our tests on 11 semiconductors with no atom heavier than tellurium, r²SCAN's split-off energies were typically 5% under the measured ones (in Carrier and Wei, arXiv:cond-mat/0403409), while its gaps are usually too narrow, and its spin splittings have had only one test against measurement (Sakano et al., arXiv:1205.3005)."}, "notes": ["The bands, and so the gap, were made self-consistent with spin–orbit coupling, with no atom moved.", "The crystal has an inversion, which with time reversal keeps every level twofold, so no band's spins are split.", "Coordinates of k are in the reciprocal axes of the conventional cell.", "The remaining notes are on the crystal's structure and ground state.", "The gap of a halide in r²SCAN+rVV10 is typically 25 to 35% too narrow, by our tests."], "values": {"r²SCAN_gap_without_the_coupling_eV": 4.0, "r²SCAN_gap_with_the_coupling_eV": 3.94, "valence_top_at": "zone-boundary point k = (0, 0, 1.5)", "conduction_bottom_at": "near k = (0.35, 0.1, 0.38)", "valence_spin_splitting_meV": 0, "valence_spin_splitting_coefficient_α_eV_Å": 0, "conduction_split_off_energy_eV": 0.13, "conduction_spin_splitting_meV": 0, "conduction_spin_splitting_coefficient_α_eV_Å": 0}, "structure": {"cell": {"a": 9.857, "c": 19.663}, "sites": [["Rb", "18f", 0.0181, 0.4057, 0.9196], ["Ge", "3a", 0, 0, 0], ["Br", "6c", 0, 0, 0.3449], ["Br", "18f", 0.0087, 0.2413, 0.0825]], "relaxed_in": "r²SCAN+rVV10", "starting_structure": "a calculated one from the Alexandria database"}, "ground_state": {"method": "r²SCAN+rVV10", "program": "dft", "energy_above_hull_meV_per_atom": 33, "magnetic_order": "none"}, "notes_on_the_results": {"notes": ["Without the coupling, the conduction edge at the zone-boundary point k = (0.5, 0, 0.5) has three levels within 241 meV. With it, the second pair of levels there lies 177 meV higher than the first, and the third 284 meV higher. That fits one threefold level which the crystal field has split, with a split-off energy of 129 meV, though the levels' orbitals weren't examined.", "Without the coupling, the valence edge isn't a threefold level that lies clear of the other bands, so it gets no split-off energy."]}, "run_times": {"this_property": ["r²SCAN single point, 2 runs (15 atoms): 18 s (3×3×3 k-mesh) and 22 s (80 k-points) on 4 vCPUs (Intel Xeon).", "r²SCAN single point with band energies, 2 runs (15 atoms, 3×3×3 k-mesh): 10 s (bands at 33 k-points) and 12 s (bands at 44 k-points) on 16 vCPUs (Intel Xeon).", "r²SCAN single point with band energies (15 atoms, 3×3×3 k-mesh, bands at 15 k-points): 21 s on 4 vCPUs (Intel Xeon).", "r²SCAN+SOC single point with band energies (15 atoms, 3×3×3 k-mesh, with a search for the band edges over many further k-points): 25 s on 16 vCPUs (Intel Xeon).", "Together these used 17 vCPU-minutes."]}}